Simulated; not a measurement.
{"formula": "MgH2", "space_group": "Pnma", "property": "refractive index and optical absorption", "method": {"name": "r²SCAN by independent particles, moved to HSE06's gap, without excitons, local fields, phonons or spin–orbit coupling", "program": "dft", "known_error": "In our tests on 54 crystals with direct gaps over 1.2 eV, it missed the refractive index measured below the gap by 3% on average, while Abbe numbers were about a quarter too high, and absorption near the edge was often only half the measured."}, "notes": ["The onsets share the error of HSE06's gap. In our tests on 150 semiconductors to which it gave 1 to 4 eV, HSE06 missed the measured gap by 0.3 eV on average, and was up to about 1 eV too narrow in ionic ones.", "Coordinates of k are in the reciprocal axes of the conventional cell.", "The remaining notes are on the crystal's structure and ground state.", "The gap in r²SCAN is typically 20 to 30% too narrow, by our tests."], "caution": "The crystal's structure or ground state is in some doubt; see the notes after the results.", "values": {"refractive_index_at_long_wavelengths": 2.17, "electronic_permittivity": 4.7, "refractive_index_at_589_nm": 2.25, "refractive_index_at_589_nm_by_polarisation": {"along a": 2.26, "along b": 2.24, "along c": 2.26}, "birefringence_at_long_wavelengths": 0.021, "birefringence_at_589_nm": 0.026, "abbe_number": 19, "onset_of_direct_absorption_at_1_per_μm_eV": 4.49, "onset_above_band_gap_eV": 1.7, "onset_of_direct_absorption_at_10_per_μm_eV": 4.97, "direct_absorption_at_589_nm_per_μm": 0, "efficiency_of_an_ideal_solar_cell_0.5_μm_thick_by_direct_absorption_percent": 0.0}, "measured": ["Measured on MgH2 (alpha, rutile type, P42/mnm): refractive index 1.95 (at 589.3 nm, in the basal plane, optical measurement).", "Measured on MgH2 (alpha, rutile type, P42/mnm): refractive index 1.96 (at 589.3 nm, along c, optical measurement).", "Measured on MgH2 (P42/mnm): refractive index 1.96 (at 589 nm, greatest principal value)."], "structure": {"cell": {"a": 5.241, "b": 3.117, "c": 5.987}, "sites": [["Mg", "4c", 0.2482, 0.25, 0.1012], ["H", "4c", 0.3615, 0.25, 0.4233], ["H", "4c", 0.4806, 0.25, 0.8358]], "relaxed_in": "r²SCAN", "starting_structure": "a calculated one from the Materials Project"}, "ground_state": {"method": "r²SCAN", "program": "dft", "energy_above_hull_meV_per_atom": 95, "magnetic_order": "none"}, "notes_on_the_results": {"notes": ["Every transition is moved up by 0.35 eV, which makes the least direct gap 4.35 eV, as in HSE06. The band gap in HSE06 is 2.78 eV, and without phonons nothing is absorbed between the two.", "The transition across r²SCAN's least direct gap, at a point near k = (0, 0.16, 0.31), is weak: its Kane energy 2|p|²/m is 0.25 eV, as a mean over polarisations (0.75 along a, 0.00 along b and 0.00 along c). The first transition at that point whose mean Kane energy is 1 eV or more lies 0.87 eV higher.", "Some polarisation reaches 1 per μm at 4.40 eV, and at 4.61 eV all of them do, a spread of 0.21 eV. By axis, it is first reached at 4.40 eV along a, 4.61 eV along b and 4.51 eV along c.", "Up to 11 eV, the mean ε₂, smoothed by 0.1 eV, has a peak of 15 at 6.4 eV.", "Sunlight (AM1.5G) offers 3.2 mA/cm² above the band gap of 2.78 eV, of which a film 500 nm thick on a mirror, with no reflection at its front, absorbs 0.0 by direct transitions. With only the radiative loss of a perfect absorber with that gap, a film's efficiency would be 0.0%. With so indirect a gap a real film also absorbs with a phonon's help, as silicon does, and could be far more efficient.", "The remaining notes are on the crystal's structure and ground state.", "The crystal lies 95 meV per atom above another structure of this formula, a measured one (COD 4124639) in space group P4_2/mnm."]}, "run_times": {"this_property": ["HSE06 single point with band energies (12 atoms, 108 k-points, bands at 8 k-points): 10 s on 16 vCPUs (Intel Xeon).", "r²SCAN single point with independent-particle optics (12 atoms, 168 k-points, 84-point k-mesh for the optics, 51 bands, k·p interpolation between the k-points): 36 s on 4 vCPUs (Intel Xeon).", "r²SCAN single point with independent-particle optics (12 atoms, 168 k-points, 1 k-point for the optics, 18 empty bands): 10 s on 4 vCPUs (Intel Xeon).", "Together these used 5.7 vCPU-minutes."]}}